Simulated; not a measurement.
{"formula": "Ta3Ge", "space_group": "I-4", "property": "surface energy and work function", "of": {"face": "(1 0 0)", "terminations": ["Ta, with Ta at 0.15 Å and Ge at 0.74 Å beneath it as cut", "Ta, with Ta at 0.47 Å and TaGe at 0.71 Å beneath it as cut"]}, "method": {"name": "r²SCAN on a slab", "program": "dft", "known_error": "In our r²SCAN tests, work functions were 0.2 eV too low on average and up to 0.7 (37 faces of 16 crystals), and five elements' mean surface energies within 21% of measurement; compounds' are untested."}, "notes": ["The surface stress is rough: in our test on one face of a metal, it went from 0.8 to 1.9 N/m with the mesh and the thickness.", "The cut breaks 39.3 Ta–Ta (2.88 to 3.69 Å) and 16.9 Ta–Ge (2.62 to 2.92 Å) bonds per nm², for the two new faces together.", "The slab's two sides differ, so its energy and stress are their means, and any pair of numbers is in the order of the terminations.", "The slab is bare and stoichiometric. A learned potential (PET-OMat) chose its cut and starting positions, from which r²SCAN relaxed it, with its middle held. A reconstruction may have been missed, and no other thickness was tried.", "The values leave out spin–orbit coupling.", "The remaining notes are on the crystal's structure and ground state.", "A real form can lie above another if it is made at high pressure or temperature. DFT can also misrank two forms, as r²SCAN puts rutile above anatase, and hcp Co above bcc."], "structure": {"cell": {"a": 10.354, "c": 5.157}, "sites": [["Ta", "8g", 0.0152, 0.1441, 0.2404], ["Ta", "8g", 0.084, 0.5986, 0.0205], ["Ta", "8g", 0.1893, 0.7151, 0.4903], ["Ge", "8g", 0.0271, 0.2093, 0.7366]], "relaxed_in": "r²SCAN", "starting_structure": "a calculated one from the Materials Project", "slab": {"atoms": 32, "thickness_A": 10.4, "surface_cell": {"a": 5.16, "b": 10.35, "gamma": 90.0}}}, "values": {"mean_surface_energy_J_per_m2": 2.64, "work_function_eV": [3.73, 3.77], "mean_tensile_surface_stress_averaged_over_directions_N_per_m": 1.0, "outer_atoms_move_out_from_slab_middle_A": [{"Ta": -0.34}, {"Ta": -0.3}]}, "ground_state": {"method": "r²SCAN", "program": "dft", "energy_above_hull_meV_per_atom": 19, "magnetic_order": "none"}, "notes_on_the_results": {"notes": ["The remaining notes are on the crystal's structure and ground state.", "The crystal lies 19 meV per atom above another structure of this formula, one from the Materials Project in space group P4_2/n."]}, "run_times": {"this_property": ["The learned potential PET-OMat, first guess at the structure, which DFT may not use (16 atoms): 9 s on 4 vCPUs (AMD EPYC).", "The learned potential PET-OMat, screening and relaxations of candidate slabs, 3 runs (at most 112 atoms): from 60 s (1 face) to 4.0 min (14 faces) on 16 vCPUs, summing to 6.2 min.", "r²SCAN relaxation in a fixed cell, 4 runs (cell with vacuum): from 88 s (32 atoms, 49 k-points, 7 steps) to 2.9 min (48 atoms, 25 k-points, 6 steps) on 16 vCPUs (AMD EPYC), summing to 9.2 min.", "r²SCAN single point, 7 runs: from 75 s (32 atoms, 121 k-points, cell with vacuum) to 3.1 min (48 atoms, 49 k-points, cell with vacuum) on 16 vCPUs (AMD EPYC), summing to 14 min.", "Together these used 7.8 vCPU-hours.", "These runs were for 4 cuts of its faces together."]}}